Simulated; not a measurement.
{"formula": "MoP5O15", "space_group": "P2_1/m", "property": "relaxed structure and formation energy", "method": {"name": "r²SCAN+U+rVV10 (U = 2.7 eV on Mo)", "program": "dft", "known_error": "On oxides and halides with a U in our tests, it missed measured formation enthalpies by 0.03 eV per atom and volumes by 2% on average. Its competing phases and elements may have used any of our builds. Put on one zero, their energies agreed within 0.13 meV per atom in nine of ten, but about one magnetic run in fifty ended in another state."}, "notes": ["DFT took every step of the relaxation. No distortion of lower symmetry was looked for, except any that an order of spins or orbitals brings, so the crystal may be unstable against one.", "The hull is built from a list of measured and predicted phases of these elements, in the same method. Most of those were relaxed by a learned potential and then loosely by DFT, which in a few left the potential's cell as it was.", "The energies of the metals with a U, and of O₂, F₂ and Cl₂, each have a shift that is fitted to measured formation enthalpies.", "A label such as P1 counts that element's sites, in the structure's order.", "The formation energy is relative to Mo's fitted energy, black P (measured enthalpies usually start from red P or else from white P, which lies higher) and O₂'s fitted energy.", "Our list of phases has no other structure of this formula, so none was compared.", "The relaxed crystal is itself among the listed phases, one from the Materials Project.", "r²SCAN+U+rVV10 can choose the wrong magnetic order, or give one to a crystal that really has none."], "caution": "Some of these results are doubtful; see the notes after them.", "structure": {"cell": {"a": 5.188, "b": 13.663, "c": 8.725, "beta": 104.61}, "sites": [["Mo", "2a", 0, 0, 0], ["P", "2e", 0.0311, 0.25, 0.4834], ["P", "4f", 0.1552, 0.0743, 0.6747], ["P", "4f", 0.502, 0.1421, 0.9805], ["O", "2e", 0.3089, 0.25, 0.4609], ["O", "2e", 0.4526, 0.25, 0.0311], ["O", "2e", 0.8487, 0.25, 0.3198], ["O", "4f", 0.0148, 0.5302, 0.2224], ["O", "4f", 0.0281, 0.6617, 0.4134], ["O", "4f", 0.201, 0.6259, 0.9867], ["O", "4f", 0.28, 0.012, 0.5803], ["O", "4f", 0.3581, 0.0753, 0.0667], ["O", "4f", 0.3806, 0.1411, 0.7974]], "relaxed_in": "r²SCAN+U+rVV10 (U = 2.7 eV on Mo)", "before_relaxation": {"source": "a calculated one from the Alexandria database", "space_group": "P2_1/m", "cell": {"a": 5.337, "b": 13.946, "c": 9.116, "beta": 103.82}, "sites": [["Mo", "2a", 0, 0, 0], ["P", "2e", 0.0238, 0.25, 0.4981], ["P", "4f", 0.1582, 0.0761, 0.6849], ["P", "4f", 0.4962, 0.1421, 0.9784], ["O", "2e", 0.2868, 0.25, 0.4627], ["O", "2e", 0.4617, 0.25, 0.0271], ["O", "2e", 0.8288, 0.25, 0.3475], ["O", "4f", 0.0091, 0.5323, 0.2152], ["O", "4f", 0.0219, 0.6629, 0.3971], ["O", "4f", 0.2154, 0.6218, 0.9882], ["O", "4f", 0.2763, 0.0149, 0.5907], ["O", "4f", 0.3443, 0.08, 0.0616], ["O", "4f", 0.3816, 0.1412, 0.8021]]}}, "values": {"formation_energy_eV_per_atom": -2.108, "energy_above_hull_meV_per_atom": 112, "band_gap_eV": 0.42, "gap_is_direct": false, "least_direct_gap_eV": 0.43, "density_g_per_cm3": 2.72, "volume_Å3_per_atom": 14.25, "magnetic_order": "ferrimagnetic", "kind_of_order_is_decided_in_this_method": false, "net_moment_μB_per_formula_unit": 1.0, "dimensions_of_bonding": 2, "is_polar": false, "nearest_neighbours_Å": {"P–O": 1.45, "Mo–O": 1.97}, "neighbours": {"Mo": "6 O (2 at 1.97, 2 at 2.03 and 2 at 2.07 Å) [MoO₆ octahedron]", "P1, P2 and P3": "4 O at 1.45 to 1.65 Å", "O1, O3 and O7": "1 P at 1.45 to 1.50 Å", "O2, O5 and O9": "2 P at 1.56 to 1.65 Å (132 to 138° apart)", "O4, O6 and O8": "1 P at 1.50 to 1.53 Å and 1 Mo at 1.97 to 2.07 Å (P–O–Mo 129 to 141°)"}, "lowest_mixture_of_other_formulas": [{"formula": "P2O5", "space_group": "Pnma", "share_of_atoms": 0.5, "formation_energy_eV_per_atom": -2.201, "structure_is_from": "the Materials Project"}, {"formula": "Mo2P4O15", "space_group": "P2_1/c", "share_of_atoms": 0.5, "formation_energy_eV_per_atom": -2.24, "structure_is_from": "the Materials Project"}], "energy_above_that_mixture_meV_per_atom": 112}, "notes_on_the_results": {"notes": ["Through its 6 O, Mo shares corners with 6 P. Through its 4 O, P1 shares corners with 2 P (P–O–P 132°). Through its 4 O, P2 shares corners with 1 Mo and 2 P (P–O–P 132 to 135°). Through its 4 O, P3 shares corners with 2 Mo and 2 P (P–O–P 135 to 138°).", "The strongest bonds, judged by their lengths, form layers, and the shortest contact between those is O–O at 2.82 Å.", "The magnetic order is undecided, since the lowest states are too close to rank with confidence.", "Occupations of the d shells' natural orbitals, out of 1 for each spin, with U = 2.7 eV on Mo: Mo, majority 0.98 × 2, 0.35, 0.30, 0.28 and minority 0.31, 0.28, 0.20, 0.14, 0.12.", "The electrons with a U may settle in several states, and this is the lowest that a search found in this cell.", "The band gap runs from the top of the valence bands at the zone-boundary point k = (0.5, 0.5, 0) in the majority spin to the bottom of the conduction bands at the zone-boundary point k = (0, 0, 0.5) in the other. The least direct gap within one spin lies at the zone-boundary point k = (0.5, 0, 0). Here k is in the reciprocal axes of the conventional cell.", "The gap in r²SCAN+U+rVV10 may be too narrow, but a U on Mo or W can also open a gap in a crystal that is really a metal."]}, "run_times": {"relaxation_and_ground_state": ["The learned potential PET-MAD, first guess at the structure, which DFT may not use (42 atoms): 21 s on 4 vCPUs (Intel Xeon).", "r²SCAN+U+rVV10 single point, 38 runs: from 10 s (42 atoms, 12 k-points, spin-polarised, light settings) to 95 s (84 atoms, 20 k-points, spin-polarised, light settings) on 16 vCPUs (AMD EPYC), summing to 18 min.", "r²SCAN+U+rVV10 search for the lowest filling of the orbitals, 4 runs (spin-polarised, light settings): from 20 s to 3.8 min (both of those: 42 atoms, 6 k-points) on 16 vCPUs (AMD EPYC), summing to 8.1 min.", "r²SCAN+U+rVV10 relaxation, 13 runs: from 40 s (42 atoms, 80 k-points, 3 steps) to 6.9 min (84 atoms, 40 k-points, spin-polarised, 18 steps) on 16 vCPUs (AMD EPYC), summing to 24 min.", "r²SCAN+U+rVV10 single point, 3 runs (84 atoms, spin-polarised, light settings): from 96 s (24 k-points) to 1.9 min (20 k-points) on 16 vCPUs (AMD EPYC), summing to 5.3 min.", "r²SCAN+U+rVV10 single point with band energies, 2 runs (42 atoms, 80 k-points, spin-polarised): 80 s (bands at 67 k-points) and 2.9 min (bands at 150 k-points) on 16 vCPUs (AMD EPYC).", "Together these used 16 vCPU-hours."]}}